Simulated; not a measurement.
{"formula": "RbNaRuO3", "space_group": "C2/c", "property": "Mössbauer parameters", "of": {"nucleus": "99Ru"}, "method": {"name": "r²SCAN", "program": "dft", "known_error": "In our tests its isomer shifts missed 11 measured ones by 0.06 mm/s on average, of a range of 1.9."}, "notes": ["The parameters are for atoms at rest. Velocities are for the γ ray of 89.4 keV. The coupling is eQVzz, for the excited level's tabulated quadrupole moment Q of +231 mb (Stone, IAEA, INDC(NDS)-0833, 2021).", "The isomer shift is against Ru metal, from the density at the nucleus by a straight line that is fitted to the measured shifts of 11 sites. Four of those are complex ions, which we calculated in salts of our own choice. We haven't compared this nucleus's calculated couplings with measured ones."], "values": {"sites": {"Ru": {"isomer_shift_mm_per_s": -0.23, "quadrupole_coupling_mm_per_s": -2.31, "Vzz_1e21_V_per_m2": -29.9, "asymmetry": 0.16, "Vzz_axis": "at 90° to its shortest bond (to O)"}}}, "structure": {"cell": {"a": 5.756, "b": 11.107, "c": 5.748, "beta": 100.85}, "sites": [["Rb", "4e", 0, 0.2325, 0.25], ["Na", "4e", 0, 0.9221, 0.25], ["Ru", "4e", 0, 0.5484, 0.25], ["O", "4e", 0, 0.7149, 0.25], ["O", "8f", 0.21, 0.4652, 0.4872]], "relaxed_in": "r²SCAN", "starting_structure": "a calculated one from the Alexandria database"}, "ground_state": {"method": "r²SCAN", "program": "dft", "energy_above_hull_meV_per_atom": 57, "magnetic_order": "none"}, "notes_on_the_results": {"notes": ["By Löwdin's projections, Ru's d orbitals hold 6.44 electrons, and dxy + dx²−y² − (dxz + dyz)/2 − dz² is −0.89, with z along the axis of Vzz. These counts move charge from anions to cations, so they compare only between sites with like neighbours, and to about 0.03 electron. A positive imbalance makes Vzz more positive, but uneven p orbitals, which aren't counted, often outweigh it.", "The remaining notes are on the crystal's structure and ground state.", "At its size, the gap in r²SCAN is typically 20 to 40% too narrow, by our tests, and can be under half the real one."]}, "run_times": {"this_property": ["r²SCAN single point with electric field gradients (12 atoms, 200 k-points): 26 s on 4 vCPUs (Intel Xeon).", "r²SCAN single point (12 atoms, 200 k-points): 44 s on 4 vCPUs (Intel Xeon).", "Together these used 4.7 vCPU-minutes."]}}